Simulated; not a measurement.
{"fragment": "cyclo[CH2CH2CHCHCH]", "formula": "C5H7", "face": "CoSi₂(111)", "about": "Part of a network of reactions for the thermal atomic layer deposition of CoSi2 on itself. The slab was cut from the crystal at rev-vdW-DF2's lattice (a = 5.349 Å), and is 10.7 Å thick, with its lowest 50% of atoms held and Si outermost. In rev-vdW-DF2 it had the lowest surface energy of 18 endings of 9 low-index faces that aren't polar, each in its smallest cell, at chemical potentials midway between those of the film's equilibria with its two neighbouring solids. In rev-vdW-DF2's tests of this slab with Cl, CO and an adatom, a finer k-mesh than the energies' moved an energy of adsorption by up to 0.02 eV (1.6%), a wider cell (where the site was the same) by 0.01 eV (1.2%), and more held layers by 0.09 eV (7.5%), where the percentages are of those energies' mean size.", "method": "Plane-wave PAW DFT. rev-vdW-DF2 made the structures and vibrations, from starts that learned potentials proposed, and r²SCAN+rVV10, optB88-vdW and RPBE are single points on those structures. optB88-vdW is close kin to rev-vdW-DF2, so their agreement shows little, and RPBE has no dispersion, so it binds large fragments too weakly. A star marks what is adsorbed. Each fragment is alone in its cell on a clean face, where a film that grows is crowded and rough. Energies are electronic, with no zero-point energy unless they say so. The slab is Co36Si72, with its lowest 54 atoms held, in a cell of 1.12 nm² by 27.5 Å, with a dipole correction. Its k-mesh is 2×2 shifted for structures and 3×3 shifted for energies, which are extrapolated from a Gaussian smearing of 0.2 eV. Each energy had a search for lower electronic states. rev-vdW-DF2's also tested for a magnet, and the other methods have spin only where it found one. Free molecules and solids were relaxed in rev-vdW-DF2 too, in cells and meshes of their own, and each method has one cutoff for them and the slab. Atoms count as bonded within 1.22 times the sum of their covalent radii plus 0.1 Å, and hollows of different stacking aren't told apart. Wavenumbers are with the slab held still, so by the reduced mass the stretch of a bond to one of its atoms is too low, by up to about half where that atom is much the lighter.", "search": "The learned potential PET-MAD relaxed 64 starts, which were made by docking it at random sites. It then tried 32 changes to the lowest. Another learned potential relaxed 96 more starts. DFT relaxed 4 of the proposed structures.", "known_errors": ["Against 9 binding energies of H, O and small molecules on Ru, Rh and Ir, derived from measurements, the mean absolute error was 0.33 eV (29% of the mean size) in rev-vdW-DF2, 0.49 (43%) in r²SCAN+rVV10, 0.33 (29%) in optB88-vdW and 0.29 (25%) in RPBE. In rev-vdW-DF2, all of them were too strong. RPBE's error is mostly that of NH₃ and two alkanes, which it binds too weakly or not at all. In rev-vdW-DF2, 7 differences between them of over 0.2 eV (0.61 on average) were 25% off, and 100% had the right sign. So rev-vdW-DF2 missed our pass mark (0.2 eV and 25%, with differences under 50% off and 85% right in sign). Trends between faces are barely tested. No measured case had a halogen, a precursor or a large ligand, or was on Mo or a compound.", "A random 75 early fragments were searched again, about three times as hard and from another seed. In rev-vdW-DF2 that found a state over 0.1 eV lower (3% of a mean formation energy) in 6 of them, by at most 0.8 eV. The larger ones among them had had about 50 to 65 starts on PET-MAD, where later ones have 112."], "first_starts_that_became_something_else_on_PET-MAD": {"cyclo[CCH2CH2CHCH]* + H*": 2}, "formation_energy_eV": {"reaction": "5 CH4(g) → cyclo[CH2CH2CHCHCH]* + 6.5 H2(g)", "rev-vdW-DF2": 4.43, "r²SCAN+rVV10": 4.8, "optB88-vdW": 4.54, "RPBE": 6.11, "range": "1.68 eV, 34% of their mean size (0.37 eV without RPBE)", "signs": "agree"}, "in_rev-vdW-DF2": {"bonded": "C to 1 Co; C to 1 Si; C to 1 Co and 1 Si", "bonds_to_the_slab_Å": {"C1–Co(s)": [2.03], "C3–Si(s)": [1.93], "C11–Co(s)": [2.2], "C11–Si(s)": [2.22]}, "own_bonds_Å": {"C1–C3": 1.52, "C3–C5": 1.53, "C5–C8": 1.55, "C1–C11": 1.47, "C8–C11": 1.55}, "bader_charge_e": -0.88, "bader_charges_e": {"C1": -0.17, "C3": -0.57, "C5": 0.05, "C8": 0.02, "C11": -0.34}, "work_function_eV": {"clean": 5.15, "with_it": 4.36}, "d_band_centre_of_the_bonded_atoms_when_clean_eV": -1.26, "largest_move_of_a_slab_atom_Å": 0.33, "poses_and_their_eV_above_it_on_the_structures_mesh": [["C to 1 Co; C to 1 Si; C to 1 Co and 1 Si", 0.0], ["C to 1 Co; C to 1 Si (×2)", 0.05], ["C to 1 Si", 0.06]], "structure_Å": "C1 0.00 0.00 1.59; H2 0.91 -0.45 2.01; C3 -0.26 1.46 1.92; H4 0.61 1.98 2.35; C5 -1.49 1.44 2.83; H6 -2.11 2.34 2.73; H7 -1.16 1.38 3.88; C8 -2.27 0.16 2.43; H9 -3.15 0.41 1.81; H10 -2.66 -0.38 3.30; C11 -1.26 -0.74 1.68; H12 -1.14 -1.77 2.05; Co(s) -0.50 -0.37 -0.35; Si(s) -0.50 1.99 0.08; Si(s) -2.46 -1.48 -0.03"}, "run_times": ["a search for a fragment's poses with the learned potential PET-MAD (120 atoms): 482 s on 16 vCPUs (AMD EPYC).", "relaxations with a learned potential, and not DFT (120 atoms): 21 s on one shared H100.", "rev-vdW-DF2 relaxation of a slab, 5 runs (108 to 120 atoms): 32 to 162 s each on 16 vCPUs (AMD EPYC).", "rev-vdW-DF2 single point on a slab, with a search for lower electronic states, 4 runs (108 to 120 atoms): 19 to 260 s each on 16 vCPUs (AMD EPYC).", "r²SCAN+rVV10 single point on a slab, with a search for lower electronic states, 2 runs (108 to 120 atoms): 115 to 147 s each on 16 vCPUs (AMD EPYC).", "optB88-vdW single point on a slab, with a search for lower electronic states, 2 runs (108 to 120 atoms): 45 to 78 s each on 16 vCPUs (AMD EPYC, Intel Xeon).", "RPBE single point on a slab, with a search for lower electronic states, 2 runs (108 to 120 atoms): 34 to 47 s each on 16 vCPUs (AMD EPYC).", "rev-vdW-DF2 force constants of an adsorbate by finite differences in the DFT code, 2 runs (120 atoms): 470 to 513 s each on 16 vCPUs (AMD EPYC)."]}